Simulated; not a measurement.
{"formula": "MnSbSe2I", "space_group": "C2/m", "property": "Bader charges", "method": {"name": "r²SCAN+rVV10, with Bader's analysis of the density", "program": "our DFT code", "known_error": "In our tests on over 100 crystals, our DFT code's and VASP's mean charges of an element differed by 0.01 e in the median, and by about 0.3 e at most, in perchlorates, where our DFT code's match a calculation with all the electrons."}, "notes": ["A Bader charge is not an oxidation state: in a salt it's usually smaller, and in an alloy it also counts how the atoms share the space.", "Our own script averages the atoms' charges, and gives any maximum of the density on a bond between two like atoms of a non-metal or metalloid to those atoms.", "The values leave out spin–orbit coupling.", "The remaining notes are on the crystal's structure and ground state.", "Without a U, the gap in r²SCAN+rVV10 of a compound with moments on an open d shell can be several times too narrow.", "With spin–orbit coupling a gap in r²SCAN+rVV10 is usually too narrow, so it needn't be nearer the real one than the gap without.", "r²SCAN+rVV10 can choose the wrong magnetic order, or give one to a crystal that really has none."], "caution": "The crystal's structure or ground state is in some doubt; see the notes after the results.", "values": {"mean_charges_e": {"Mn": 1.17, "Sb": 1.02, "Se": -0.81, "I": -0.57}, "mean_basin_volumes_Å3": {"Mn": 12.8, "Sb": 24.2, "Se": 29.0, "I": 39.7}}, "structure": {"cell": {"a": 13.299, "b": 4.03, "c": 10.064, "beta": 91.69}, "sites": [["Mn", "2a", 0, 0, 0], ["Mn", "2c", 0, 0, 0.5], ["Sb", "4i", 0.2938, 0, 0.1849], ["Se", "4i", 0.072, 0, 0.7581], ["Se", "4i", 0.3626, 0, 0.9445], ["I", "4i", 0.3642, 0, 0.5745]], "relaxed_in": "r²SCAN+rVV10", "starting_structure": "a measured one from the Crystallography Open Database"}, "ground_state": {"method": "r²SCAN+rVV10", "program": "our DFT code", "energy_above_hull_meV_per_atom": 0, "magnetic_order": "antiferromagnetic"}, "notes_on_the_results": {"notes": ["The remaining notes are on the crystal's structure and ground state.", "The ground state's band edges weren't searched for again with spin–orbit coupling, so its gap with that may be too wide."]}, "run_times": {"this_property": ["Our DFT code, r²SCAN+rVV10 single point with Bader charges (20 atoms, 96 k-points, spin-polarised): 94 s on 16 vCPUs (AMD EPYC)."]}}